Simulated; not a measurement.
{"title": "He dissolved in Co, between its sites and at its vacancies", "series": ["He in elemental metals, at vacancies", "He in elemental metals, between the sites", "Light impurities in Co, at vacancies", "Light impurities in Co, between the sites"], "method": "Plane-wave PAW DFT in VASP 6.6.1, in a neutral periodic cell of the ideal crystal, of fixed size, with no spin–orbit coupling. The crystal is treated as wholly ferromagnetic, even above its Curie point, and RPBE leads since r²SCAN overstates such metals' magnetism. No other magnetic order was tried. The learned potentials PET-MAD-S 1.6 and PET-OMAD-S 1.0 proposed structures and shaped the optimiser's steps, and give none of the values. RPBE relaxed them with quicker settings: a coarse 3×3×2 k-mesh, a smearing of 0.2 eV, a cutoff of 400 eV, and softer PAW datasets, some with fewer semicore shells. Those also gave the guest's force constants, by central differences with the host held still. Its final energies are single points at 500 eV, with the recommended or harder datasets, on a 6×6×5 mesh in the coarse mesh's density (Harris's energy), extrapolated from a smearing of 0.1 eV to none. For those each structure was given any symmetry that it had within 0.1 Å, and stretched to those datasets' lattice, which was relaxed at 800 eV. r²SCAN and PBEsol gave single points at those structures on the coarse mesh, stretched to each one's own lattice, and take RPBE's correction for the mesh and its force constants. Each relaxed its own gases and elements.", "search": "Each potential relaxed the guest from starts all over the crystal and within 2.8 Å of each vacancy, and shook the lowest forms. RPBE screened the unlike low ones by single points, and relaxed the likeliest. A lower form can be missed, and the guest meets no other defect or guest. Twenty random cases were searched again, harder and from another seed but with the same potentials. They gave no lower interstitial, and one trap that was 0.04 eV lower. ", "definitions": "A solution energy is that of putting one guest atom in the crystal, in the lowest form found, and is positive where that costs energy. It's static unless it has the zero-point energies, of the guest and the gas alone. At a vacancy the guest may take the empty site or lie beside it, and the removed atom joins the host. A binding energy is that gained when an interstitial guest meets a vacancy that is already there. A solubility is the guests per host atom in equilibrium with 1 bar of each named gas, for an ideal gas and guests that don't meet. Above about −2 it only says how far the guest's activity must fall for the solution to be dilute, and any compound that the guest forms with the host would cap it. Values at a temperature count the guest's own harmonic vibrations and its equivalent places, but not the host's vibrations, expansion, melting or changes of phase, which can be worth a decade or two. A relaxation volume is the defect's swelling of the crystal at a fixed shape: the rise in the cell's pressure times its volume, over the bulk modulus for an even scaling of the perfect crystal. A free crystal's can differ much where the crystal is anisotropic or its atoms shift under pressure, and a small one even in sign. The strain energy is roughly what the even swelling would release, and hasn't been taken off.", "known_errors": "The main method was set against measurements of helium in metals, few of which are the metals of chips: 3 vacancies' binding or dissociation energies were off by 18% on average (0.52 eV, at worst 0.86, and 3 too high), and their changes between hosts by 21%, with the right sign in 3 of the 3 large ones. That had too few cases for a verdict. Any other quantity here is unchecked. In tests, a still finer mesh moved solution and binding energies by up to 0.07 eV (6%) in eight cases, harder datasets at 600 eV by up to 0.04 eV (1%) in six, and a self-consistent density moved five solution energies by up to 0.03 eV (1%). Seventeen metals' vacancies were within 3% of a second program's. The fine mesh's own correction can be 0.6 eV (20 to 60%), so the other methods, which borrow it, aren't wholly independent. The cell's size wasn't tested. Relaxation volumes come from the coarse mesh, and were up to 12% off for five interstitials, and probably about 20% for copper's vacancy, though one doubtful test gave 50%.", "host": {"name": "Co", "structure": "hexagonal close-packed", "space_group": "P6_3/mmc (194)", "RPBE lattice constants, Å": [2.516, 2.516, 4.067], "RPBE bulk modulus, under a uniform stretch with no relaxation, GPa": 189, "supercell": "96 sites, about 10 Å or more from their images", "moment, μB per atom": {"RPBE": 1.67, "r²SCAN": 1.8, "PBEsol": 1.56}}, "forms": {"as an interstitial": {"solution energy, eV": {"from He gas": {"static": {"RPBE": 4.73, "r²SCAN": 4.62, "PBEsol": 4.64}, "with zero-point energies": {"RPBE": 4.82, "r²SCAN": 4.71, "PBEsol": 4.73}}}, "agreement": "RPBE, r²SCAN and PBEsol put the static solution energy from He gas from 4.62 to 4.73 eV, a spread of 2% of RPBE's value.", "log₁₀ of the solubility in this form": {"under He": {"100 °C": {"RPBE": -70.2, "r²SCAN": -68.6, "PBEsol": -69.1}, "400 °C": {"RPBE": -41.4, "r²SCAN": -40.5, "PBEsol": -40.9}, "800 °C": {"RPBE": -28.0, "r²SCAN": -27.4, "PBEsol": -27.7}}}, "RPBE's lowest form": {"form": "The guest lies 1.5 Å from the nearest site, which is one of Co.", "guest's nearest atoms' distances, Å": {"Co": [1.73, 1.73, 1.73]}, "guest's Bader charge, e": -0.13, "guest's Bader volume, Å³": 3.4, "guest's moment, μB": 0.02, "change in the cell's moment, μB": -0.3, "quanta of the guest's vibrations, meV": [45, 67, 67], "relaxation volume, Å³": 8.0, "strain energy of the fixed cell, eV": 0.04, "atoms around the guest (x y z from it, Å)": "Co 0.00 -1.67 0.47; Co 1.45 0.84 0.47; Co -1.45 0.84 0.47; Co 1.30 -0.75 -1.71; Co -1.30 -0.75 -1.71; Co 0.00 1.50 -1.71; Co 1.26 -0.73 2.43; Co -1.26 -0.73 2.43; Co 0.00 1.46 2.43; Co 2.52 -1.46 0.39; Co -2.52 -1.46 0.39; Co 0.00 2.91 0.39; Co 2.52 1.46 -1.66; Co -2.52 1.46 -1.66; Co 0.00 -2.91 -1.66"}, "other low forms": [{"static energy over that form, eV": {"RPBE": 0.06, "r²SCAN": 0.01, "PBEsol": 0.15}, "in RPBE": {"form": "The guest lies 1.39 Å from the nearest site, which is one of Co.", "guest's nearest atoms' distances, Å": {"Co": [1.72, 1.83, 1.83, 1.83]}, "guest's Bader charge, e": -0.13, "guest's Bader volume, Å³": 3.6, "guest's moment, μB": 0.02, "change in the cell's moment, μB": -0.2, "quanta of the guest's vibrations, meV": [51, 51, 73], "relaxation volume, Å³": 9.1, "strain energy of the fixed cell, eV": 0.05, "atoms around the guest (x y z from it, Å)": "Co 0.00 0.00 1.72; Co -1.45 0.84 -0.75; Co 1.45 0.84 -0.75; Co 0.00 -1.67 -0.75; Co 0.00 0.00 -2.68; Co 2.52 0.00 1.40; Co -2.52 0.00 1.40; Co -1.26 2.18 1.40; Co 1.26 2.18 1.40; Co 1.26 -2.18 1.40; Co -1.26 -2.18 1.40; Co 0.00 2.91 -0.64; Co 2.52 -1.45 -0.64; Co -2.52 -1.45 -0.64"}}]}, "at a vacancy": {"lone vacancy's formation energy, eV": {"RPBE": 1.8, "r²SCAN": 1.81, "PBEsol": 2.15}, "solution energy, with the making of the vacancy, eV": {"from He gas": {"static": {"RPBE": 4.02, "r²SCAN": 4.1, "PBEsol": 4.28}, "with zero-point energies": {"RPBE": 4.09, "r²SCAN": 4.17, "PBEsol": 4.35}}}, "binding energy, eV": {"static": {"RPBE": 2.5, "r²SCAN": 2.33, "PBEsol": 2.51}, "with zero-point energies": {"RPBE": 2.52, "r²SCAN": 2.35, "PBEsol": 2.52}}, "agreement": "RPBE, r²SCAN and PBEsol put the static binding energy from 2.33 to 2.51 eV, a spread of 7% of RPBE's value.", "log₁₀ of the vacancies per host atom that would trap half of the guests": {"100 °C": {"RPBE": -33.8, "r²SCAN": -31.2, "PBEsol": -33.9}, "400 °C": {"RPBE": -18.6, "r²SCAN": -17.1, "PBEsol": -18.7}, "800 °C": {"RPBE": -11.5, "r²SCAN": -10.6, "PBEsol": -11.7}}, "log₁₀ of the solubility in this form, with vacancies in equilibrium": {"under He": {"100 °C": {"RPBE": -60.7, "r²SCAN": -61.8, "PBEsol": -64.2}, "400 °C": {"RPBE": -36.3, "r²SCAN": -36.9, "PBEsol": -38.2}, "800 °C": {"RPBE": -24.9, "r²SCAN": -25.3, "PBEsol": -26.2}}}, "in RPBE": {"form": "The guest is on a site of Co, 0.0 Å from its centre.", "guest's nearest atoms' distances, Å": {"Co": [2.53, 2.53, 2.53, 2.53, 2.53, 2.53, 2.54, 2.54, 2.54, 2.54, 2.54, 2.54]}, "guest's Bader charge, e": -0.11, "guest's Bader volume, Å³": 5.1, "guest's moment, μB": -0.01, "change in the cell's moment, μB": -1.3, "quanta of the guest's vibrations, meV": [47, 47, 50], "relaxation volume, Å³": 1.4, "strain energy of the fixed cell, eV": 0.0, "atoms around the guest (x y z from it, Å)": "Co 1.27 -0.73 2.06; Co -1.27 -0.73 2.06; Co 0.00 1.46 2.06; Co 1.27 -0.73 -2.06; Co -1.27 -0.73 -2.06; Co 0.00 1.46 -2.06; Co 2.54 -0.02 0.00; Co -2.54 -0.02 0.00; Co -1.26 2.21 0.00; Co 1.26 2.21 0.00; Co 1.29 -2.19 0.00; Co -1.29 -2.19 0.00"}}}, "run_times": ["a perfect crystal, relaxed in r²SCAN in VASP, 2 runs (2 atoms): 189 to 415 s each on 32 vCPUs (AMD EPYC).", "a perfect crystal, relaxed in PBEsol in VASP, 2 runs (2 atoms): 140 to 154 s each on 32 vCPUs (AMD EPYC).", "a perfect crystal, relaxed in RPBE in VASP, 3 runs (2 atoms): 172 to 282 s each on 32 vCPUs (AMD EPYC).", "a reference gas, relaxed in r²SCAN in VASP, with its vibrations (1 atoms): 48 s on 16 vCPUs (AMD EPYC).", "a reference gas, relaxed in PBEsol in VASP, with its vibrations (1 atoms): 33 s on 16 vCPUs (AMD EPYC).", "a reference gas, relaxed in RPBE in VASP, with its vibrations (1 atoms): 43 s on 16 vCPUs (AMD EPYC).", "single points in RPBE in VASP, with Bader charges by critic2, and RPBE's levels on the fine mesh, 8 runs (95 to 97 atoms): 3,966 to 6,447 s each on 32 vCPUs (AMD EPYC, Intel Xeon).", "a r²SCAN single point in VASP, on the coarse mesh, 8 runs (95 to 97 atoms): 3,938 to 7,286 s each on 16 vCPUs (AMD EPYC, Intel Xeon).", "a PBEsol single point in VASP, on the coarse mesh, 8 runs (95 to 97 atoms): 2,421 to 3,757 s each on 16 vCPUs (AMD EPYC, Intel Xeon).", "a search for forms and paths with the learned potential PET-MAD-S 1.6, which only proposes structures (97 atoms): 559 s on 8 vCPUs (AMD EPYC).", "a search for forms and paths with the learned potential PET-OMAD-S 1.0, which only proposes structures (97 atoms): 535 s on 8 vCPUs (AMD EPYC).", "the choice of the next runs, with any further paths from the learned potential PET-MAD-S 1.6, 11 runs: 2 to 238 s each on 4 vCPUs (AMD EPYC, Intel Xeon).", "a RPBE single point in VASP, to screen a proposed structure, 15 runs (97 atoms): 2,051 to 3,309 s each on 16 vCPUs (AMD EPYC, Intel Xeon).", "a RPBE relaxation in VASP, with the guest's force constants, 6 runs (96 to 97 atoms): 4,250 to 16,350 s each on 32 vCPUs (AMD EPYC, Intel Xeon).", "a RPBE search for a saddle in VASP, with the guest's force constants and a descent to its ends, 6 runs (97 atoms): 5,040 to 24,456 s each on 32 vCPUs (AMD EPYC, Intel Xeon).", "a RPBE search for a saddle in VASP, from an elastic band, with the guest's force constants and a descent to its ends, 2 runs (97 atoms): 13,355 to 18,372 s each on 32 vCPUs (AMD EPYC).", "a search for single sites' forms with the learned potential PET-MAD-S 1.6, which only proposes structures (95 atoms): 180 s on 4 vCPUs (AMD EPYC).", "a search for single sites' forms with the learned potential PET-OMat-S 1.0, which only proposes structures (95 atoms): 127 s on 4 vCPUs (AMD EPYC).", "a RPBE relaxation in VASP (95 atoms): 3,149 s on 32 vCPUs (AMD EPYC).", "a search for the guest's forms at a vacancy with the learned potential PET-MAD-S 1.6, which only proposes structures (96 atoms): 148 s on 8 vCPUs (AMD EPYC).", "a search for the guest's forms at a vacancy with the learned potential PET-OMAD-S 1.0, which only proposes structures (96 atoms): 140 s on 8 vCPUs (Intel Xeon)."]}